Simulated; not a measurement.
{"material": "amorphous Al₂₉Hf₂₇Sr₂₇Si₁₇ oxynitride with 19% N", "family": "amorphous high-κ oxides", "design": {"base": "Hf", "second": "Al", "second_percent": 29, "third": "Sr", "third_percent": 27, "fourth": "Si", "fourth_percent": 17, "nitrogen": 19}, "nominal_atomic_percent": {"Al": 11.85, "Hf": 11.03, "N": 11.24, "O": 47.9, "Si": 6.95, "Sr": 11.03}, "method": "The learned potential PET-MAD-S 1.6 cooled 6 melts of about 100 atoms (starting temperature 4200 to 4500 K) at 93 to 99 K/ps, with its pressure corrected to DFT's, to 45% of their starting temperature, and then to 300 K in a few ps. r²SCAN+rVV10 then relaxed each glass's atoms and volume at 0 K. Springs kept the hot anions from pairing. So fast a quench leaves more disorder than a real glass has, and the composition may really crystallise or unmix. VASP then calculated the cells in r²SCAN+rVV10 at one k-point, without spin. A cell counts as relaxed if no force is over 0.15 eV/Å. A learned potential proposes how the ions follow a strain or a field, and directions in which it slides are pinned. That can leave one cell's modulus a fifth too high. The moduli are Voigt's averages, an upper bound. Neighbours are counted within 1.32 times the cation's usual distance to its three nearest anions, and their means are over the cations. The mean bond length averages each kind of bond's median. The formation energy is from the elements' crystals and molecules, whose runs had their own cutoff and k-meshes, with no correction. The electrons' responses are plain r²SCAN's. The spectrum is of independent electrons on a finer mesh, with the empty bands raised by HSE06's shift. Tauc's line is fitted where α is 30,000 to 200,000 per cm, and no gap is given where it ends well below the cells' lowest transitions. The index is at 633 nm, from ε∞ in a finite field, with that spectrum's dispersion.", "check_against_measurements": {"summary": "Against measurements on dense films and bulk glasses of oxides and oxynitrides, this method's mean error, and its root-mean-square error in a change, were: density 1% low and 5% (45 cases); Young's modulus 18% low and 21% (29 cases); index 1% high and 3% (34 cases); dielectric constant κ 3% low and 37% (76 cases); Tauc gap 13% low and 23% (31 cases, and 1 with no value). Over amorphous materials of all sorts, they were 1% high and 2% for 50 bond lengths, and 1% high and 13% for 53 coordination numbers. No formation energy or thermal conductivity was compared.", "properties": {"density": {"bar": "met", "least_change_taken_as_resolved": "12%"}, "Young's modulus": {"bar": "missed, with an error in a change of 21% (23% among films), against a bar of 11% and 64% for predicting no change", "least_change_taken_as_resolved": "26%"}, "refractive index": {"bar": "missed, with an error in a change of 4.1% among films, against a bar of 3.5% and 19% for predicting no change", "least_change_taken_as_resolved": "7%"}, "dielectric constant κ": {"bar": "missed, with an error in a change of 37% (45% among films), against a bar of 15% and 90% for predicting no change", "least_change_taken_as_resolved": "57%"}, "Tauc gap": {"bar": "missed, with an error in a change of 23%, against a bar of 9% and 39% for predicting no change", "least_change_taken_as_resolved": "26%"}, "mean bond length": {"bar": "missed, with an error in a change of 2.7% among films, against a bar of 2% and 22% for predicting no change", "least_change_taken_as_resolved": "4%"}, "mean coordination number": {"bar": "missed, with an error in a change of 13% (15% among films), against a bar of 10% and 69% for predicting no change", "least_change_taken_as_resolved": "17%"}}}, "density_g_per_cm3": {"mean": 5.28, "standard_error": 0.052, "cells": 6}, "youngs_modulus_gpa": {"mean": 101.502, "standard_error": 4.593, "cells": 6}, "refractive_index": {"mean": 1.872, "standard_error": 0.011, "cells": 4}, "static_dielectric_constant": {"mean": 12.261, "standard_error": 0.345, "cells": 4}, "tauc_gap_ev": {"mean": 4.302, "standard_error": 0.055, "cells": 4}, "mean_coordination": {"mean": 5.266, "standard_error": 0.057, "cells": 6}, "mean_bond_length_angstrom": {"mean": 2.151, "standard_error": 0.008, "cells": 6}, "formation_energy_ev_per_atom": {"mean": -2.965, "standard_error": 0.008, "cells": 6}, "reuss_lower_bound_on_youngs_modulus_gpa": 88.097, "neighbours": {"Al": {"N": {"number": 0.915, "median_distance_angstrom": 1.852}, "O": {"number": 3.31, "median_distance_angstrom": 1.786}}, "Hf": {"N": {"number": 1.348, "median_distance_angstrom": 2.12}, "O": {"number": 4.227, "median_distance_angstrom": 2.085}}, "N": {"Al": {"number": 0.97, "median_distance_angstrom": 1.852}, "Hf": {"number": 1.328, "median_distance_angstrom": 2.12}, "Si": {"number": 0.701, "median_distance_angstrom": 1.7}, "Sr": {"number": 0.985, "median_distance_angstrom": 2.759}}, "O": {"Al": {"number": 0.822, "median_distance_angstrom": 1.786}, "Hf": {"number": 0.976, "median_distance_angstrom": 2.085}, "Si": {"number": 0.409, "median_distance_angstrom": 1.645}, "Sr": {"number": 1.353, "median_distance_angstrom": 2.581}}, "Si": {"N": {"number": 1.146, "median_distance_angstrom": 1.7}, "O": {"number": 2.854, "median_distance_angstrom": 1.645}}, "Sr": {"N": {"number": 1.0, "median_distance_angstrom": 2.759}, "O": {"number": 5.864, "median_distance_angstrom": 2.581}}}, "spectrum": {"note": "Near and below the gap it includes the defect states that so fast a quench leaves.", "photon_energy_ev": [3.3, 3.8, 4.3, 4.8, 5.3, 5.8, 6.3, 6.8, 7.3], "epsilon_2": [0.0, 0.003, 0.048, 0.165, 0.466, 0.996, 1.386, 2.022, 2.536]}, "notes_on_the_results": {"remarks": ["HSE06's highest filled and lowest empty levels at Γ, which may be a defect's, lie 3.95, 3.70, 3.59, 4.07 eV apart in the cells. It puts the six levels on each side of the gap 0.93 eV further apart, on average, than r²SCAN does.", "Tauc's line is fitted to the cells' mean r²SCAN spectrum of independent electrons, raised by that much, where α is 30,000 to 200,000 cm⁻¹. α first reaches 10,000 cm⁻¹ at 4.65 eV and 100,000 cm⁻¹ at 5.60 eV.", "The cells' own indices are 1.863, 1.865, 1.903, 1.856, and those cells' mean density is 5.263 g/cm³."]}, "run_times": ["melt and quench on the learned potential PET-MAD-S 1.6 (with VASP's single points, to correct its pressure), 6 runs (98 to 103 atoms): 6,196 to 9,112 s each on 4 vCPUs (AMD EPYC).", "r²SCAN+rVV10 relaxation in VASP, 6 runs (98 to 103 atoms): 316 to 1,858 s each on 16 vCPUs (AMD EPYC, Intel Xeon).", "r²SCAN response to a field in VASP, 4 runs (98 to 103 atoms): 1,128 to 1,622 s each on 16 vCPUs (AMD EPYC, Intel Xeon).", "r²SCAN+rVV10 force constants in VASP, 4 runs (98 to 103 atoms): 530 to 865 s each on 16 vCPUs (AMD EPYC, Intel Xeon).", "r²SCAN+rVV10 elastic constants in VASP, 6 runs (98 to 103 atoms): 938 to 2,580 s each on 16 vCPUs (AMD EPYC, Intel Xeon).", "HSE06 levels in VASP, 4 runs (98 to 103 atoms): 199 to 314 s each on 16 vCPUs (AMD EPYC, Intel Xeon).", "r²SCAN optical spectrum in VASP, 4 runs (98 to 103 atoms): 519 to 865 s each on 16 vCPUs (AMD EPYC, Intel Xeon)."]}